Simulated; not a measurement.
{"formula": "Bi2MgO5", "space_group": "Cmcm", "property": "plasma frequency and Fermi velocity", "method": {"name": "r²SCAN", "program": "The DFT code and BoltzTraP2 26.3.1", "known_error": "In our tests on 28 metals, its plasma frequencies missed the measured ones by 13% in the median and were mostly too high, most of all in the magnets Fe and FeSn, at 1.7 and 2.6 times the measured."}, "notes": ["BoltzTraP2 interpolated the bands from 359 irreducible k-points. The sums over the Fermi surface are at 300 K, without spin–orbit coupling. The plasma frequency is Drude's, unscreened. All electrons are taken to have one mean free path λ, which isn't calculated. Correlations that make electrons heavier are left out."], "caution": "The crystal's structure or ground state is in some doubt; see the notes after the results.", "structure": {"cell": {"a": 4.254, "b": 10.679, "c": 10.881}, "sites": [["Bi", "8f", 0, 0.1384, 0.0722], ["Mg", "4c", 0, 0.8128, 0.25], ["O", "4c", 0, 0.2434, 0.25], ["O", "8f", 0, 0.0559, 0.6143], ["O", "8f", 0, 0.3127, 0.5823]], "relaxed_in": "r²SCAN", "starting_structure": "a calculated one from the Alexandria database"}, "values": {"plasma_frequency_eV": 2.95, "rms_fermi_velocity_1e5_m_per_s": 4.3, "resistivity_times_mean_free_path_1e-16_ohm_m2": 25.6, "lowest_plasma_frequency_eV": 0.79, "highest_plasma_frequency_eV": 4.48, "resistivity_times_mean_free_path_along_best_axis_1e-16_ohm_m2": 12.1, "resistivity_times_mean_free_path_along_worst_axis_1e-16_ohm_m2": 312}, "ground_state": {"method": "r²SCAN", "program": "dft", "energy_above_hull_meV_per_atom": 135, "magnetic_order": "none"}, "notes_on_the_results": {"notes": ["The plasma frequency is 4.48 eV along a, 2.34 along c and 0.79 along b, with a root mean square of 2.95. On their own k-mesh, these sums have 0.28 states per eV and atom at the Fermi level.", "The resistivity times λ is 12.1 × 10⁻¹⁶ Ω m² along a, 31.7 along c and 312 along b, with a harmonic mean of 25.6.", "The remaining notes are on the crystal's structure and ground state.", "Another structure of this formula, one from the Materials Project in space group Pbca, lies 101 meV per atom below the crystal.", "By the formula's charges, its Bi has a partly filled s shell, so in the real crystal those ions may split into two valences and open a gap. In our tests BaBiO₃, SrBiO₃ and BiO₂ were metals with one Bi site, but had gaps in lower forms with two."]}, "run_times": {"this_property": ["r²SCAN single point with band energies, 5 runs (16 atoms, 180 k-points): from 12 s (bands at 68 k-points) to 29 s (bands at 320 k-points) on 16 vCPUs (AMD EPYC), summing to 1.7 min.", "BoltzTraP2, band interpolation and Boltzmann transport, 3 runs (16 atoms, 4 bands): from 2 s (68 irreducible k-points) to 3 s (359 irreducible k-points) on 4 vCPUs (AMD EPYC), summing to 8 s.", "Together these used 27 vCPU-minutes."]}}